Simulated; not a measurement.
{"series": "A molecule breaks one of a surface atom's bonds (the etchant: HBr; the proton's relay: none; the surface: Ge(100)-(2×1), with one H on each dimer atom; the site: 1; the atom's end groups: Br; the atom's bonds to the solid: 3; the kind of bond: one to the solid)", "what_changes": "the bond", "about": "These values are gathered from the members' own records, and the series may have further members that aren't given here. A pair of members is compared in the methods that have both. The methods disagree on it if two put it in opposite orders, each by more than any stated margin, and it's otherwise too close to tell if one is within that margin. Signs are counted likewise. A percentage is null where the mean size is within the margin. Agreement between methods doesn't show that they're right.", "quantities": [{"quantity": "the reaction energy, in eV", "methods_and_checks": [{"for": ["to *Ge (a back bond)"], "about": "Plane-wave PAW DFT on slabs in VASP 6.6.1, with no zero-point terms. A learned potential proposed the structures, r²SCAN+rVV10 converged them, and any other method is a single point on those. Where 17 saddles from the same search were set against experiments, mostly for small molecules on silicon and metals, r²SCAN+rVV10's energy from the gas was off by 0.38 eV on average (70% of their mean size), and too low in 16. Against seven measured activation energies of eliminations from silanes, halodisilanes and germanes in the gas, r²SCAN+rVV10 with zero-point terms was off by 0.18 eV on average (8%), and missed our mark on the changes between like reactions (0.28 eV off, or about 100% of their mean size). On those molecules ωB97M-V (7%) and CCSD(T) (5%) met our marks. The highest step of one atom's removal didn't predict the measured activation energies of eight whole etches of Si and SiO₂, and missed our mark. Three of those, all by halogens or their atoms, had a stage for which no path to a stable product was found, and the other five were off by 0.8 eV on average (about 80%). These checks, and any counts of repeated searches, are from calculations in our DFT code, another code. The quickest 26 of 28 steps that were searched afresh in both codes had the same sort of outcome, though in one a search found only a part of the path. Their r²SCAN+rVV10 barriers and other energies differed by a mean 0.018 eV (under 2%), and by at most 0.05 eV but for two reaction energies (0.13 and 0.28 eV), whose searches probably found different products. The other 2 weren't compared. RPBE has no dispersion term, so can put a state that dispersion binds, as it does a large adsorbed molecule, far too high. The methods' agreement is therefore also counted without it."}, {"for": ["to *GeH (a dimer bond)"], "about": "Plane-wave PAW DFT on slabs in VASP 6.6.1, with no zero-point terms. A learned potential proposed the structures, r²SCAN+rVV10 converged them, and any other method is a single point on those. Where 17 saddles from the same search were set against experiments, mostly for small molecules on silicon and metals, r²SCAN+rVV10's energy from the gas was off by 0.38 eV on average (70% of their mean size), and too low in 16. Against seven measured activation energies of eliminations from silanes, halodisilanes and germanes in the gas, r²SCAN+rVV10 with zero-point terms was off by 0.18 eV on average (8%), and missed our mark on the changes between like reactions (0.28 eV off, or about 100% of their mean size). On those molecules ωB97M-V (7%) and CCSD(T) (5%) met our marks. The highest step of one atom's removal didn't predict the measured activation energies of eight whole etches of Si and SiO₂, and missed our mark. Three of those, all by halogens or their atoms, had a stage for which no path to a stable product was found, and the other five were off by 0.8 eV on average (about 80%). These checks, and any counts of repeated searches, are from calculations in our DFT code, another code. The quickest 26 of 28 steps that were searched afresh in both codes had the same sort of outcome, though in one a search found only a part of the path. Their r²SCAN+rVV10 barriers and other energies differed by a mean 0.018 eV (under 2%), and by at most 0.05 eV but for two reaction energies (0.13 and 0.28 eV), whose searches probably found different products. The other 2 weren't compared. RPBE has no dispersion term, so can put a state that dispersion binds, as it does a large adsorbed molecule, far too high. The methods' agreement is therefore also counted without it. A value “on a cluster” is a hybrid's on the slab, corrected to the named method on a cluster that is cut from it, and so isn't independent of that hybrid's."}], "members": [{"member": "to *Ge (a back bond)", "r²SCAN+rVV10": 0.07, "HSE06-D3(BJ)": 0.07, "rev-vdW-DF2": 0.04, "RPBE": 0.56}, {"member": "to *GeH (a dimer bond)", "note": "It's to the lowest product found. The path's own is -0.06 eV in r²SCAN+rVV10.", "r²SCAN+rVV10": -0.46, "HSE06-D3(BJ)": -0.54, "rev-vdW-DF2": -0.43, "RPBE": 0.34}], "agreement": {"margin": 0.03, "all methods but RPBE": {"on_each_member's_sign": {"agree": 2, "disagree": 0}, "on_each_pair's_order": {"agree": 1, "disagree": 0}}, "all methods": {"on_each_member's_sign": {"agree": 1, "disagree": 1}, "on_each_pair's_order": {"agree": 1, "disagree": 0}}, "HSE06-D3(BJ) against r²SCAN+rVV10": {"on_each_member's_sign": {"agree": 2, "disagree": 0}, "on_each_pair's_order": {"agree": 1, "disagree": 0}, "mean_difference": -0.04, "mean_absolute_difference_as_percent_of_the_mean_size": 15.1, "mean_absolute_difference_in_changes_between_members_as_percent_of_their_mean_size": 15.1}, "rev-vdW-DF2 against r²SCAN+rVV10": {"on_each_member's_sign": {"agree": 2, "disagree": 0}, "on_each_pair's_order": {"agree": 1, "disagree": 0}, "mean_difference": 0.0, "mean_absolute_difference_as_percent_of_the_mean_size": 11.3, "mean_absolute_difference_in_changes_between_members_as_percent_of_their_mean_size": 11.3}, "RPBE against r²SCAN+rVV10": {"on_each_member's_sign": {"agree": 1, "disagree": 1}, "on_each_pair's_order": {"agree": 1, "disagree": 0}, "mean_difference": 0.645, "mean_absolute_difference_as_percent_of_the_mean_size": 243.4, "mean_absolute_difference_in_changes_between_members_as_percent_of_their_mean_size": 58.5}}}]}